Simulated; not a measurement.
{"formula": "Ni2Si", "space_group": "P6_3/mmc", "property": "pair of antisites", "of": {"defect": "Ni and Si on each other's sites", "charge": 0}, "method": {"name": "r²SCAN supercell, relaxed in a fixed cell", "program": "dft", "known_error": "It wasn't checked against measurement; in seven tests a larger cell changed it by up to 0.34 eV, and may change it by more where the two atoms aren't neighbours or leave their sites."}, "notes": ["An element's sites are numbered in the order in which the structure lists them.", "The remaining notes are on the crystal's structure and ground state.", "A real form can lie above another if it is made at high pressure or temperature. DFT can also misrank two forms, as r²SCAN puts rutile above anatase, and hcp Co above bcc."], "values": {"energy_to_exchange_two_nearby_atoms_eV": null}, "structure": {"cell": {"a": 3.87, "c": 4.926}, "sites": [["Ni", "2a", 0, 0, 0], ["Ni", "2c", "1/3", "2/3", 0.25], ["Si", "2d", "1/3", "2/3", 0.75]], "relaxed_in": "r²SCAN", "starting_structure": "a calculated one from the Materials Project"}, "ground_state": {"method": "r²SCAN", "program": "dft", "energy_above_hull_meV_per_atom": 50, "magnetic_order": "none"}, "notes_on_the_results": {"notes": ["Its energy isn't settled. Of the 14 atoms over 5.1 Å away, it moves 1 by more than the 0.5 Å that is allowed. The largest such move is Ni's 0.98 Å, so the supercell may be too small for it, or the crystal unstable. The crystal itself has a lower form, into which the defect lets it relax. With both atoms back on their own sites, the supercell of 84 atoms relaxes to 3 meV per atom under the crystal, or 0.29 eV in all. There Ni has moved furthest, by 0.61 Å, and to within 0.1 Å the space group is P1. In a metal, so small a gain may come from the sampling of k-points. In a supercell of 84 atoms that repeats every 10.2 Å, the calculation gave 1.32 eV for the exchange of Ni1–Si (2.55 Å). The swap is set against the supercell relaxed without it, which lies 0.29 eV under the undistorted crystal. A lone swap's energy in this crystal may be very different, so nothing here counts as a value. A learned potential (PET-OMat) finds the crystal itself ready to distort, as DFT does, so DFT started from the undistorted crystal. Other minima weren't looked for, and one may be lower.", "The remaining notes are on the crystal's structure and ground state.", "The crystal lies 50 meV per atom above another structure of this formula, a measured one (COD 2310985) in space group Pnma."]}, "run_times": {"this_property": ["The learned potential PET-OMat, relaxations of a supercell with an antisite pair (84 atoms, 3 defect positions): 33 s on 16 vCPUs (Intel Xeon).", "r²SCAN relaxation in a fixed cell, 3 runs (84 atoms, 3×3×3 k-mesh): from 4.8 min (8 steps) to 6.6 min (13 steps) on 16 vCPUs, summing to 17 min.", "r²SCAN relaxation in a fixed cell (84 atoms, 3×3×3 k-mesh, 14 steps): 13 s on one H100 GPU.", "r²SCAN single point, 3 runs (84 atoms): from 3.8 min (3×3×3 k-mesh, spin-polarised) to 16 min (180 k-points) on 16 vCPUs (AMD EPYC), summing to 25 min.", "r²SCAN single point, 5 runs (84 atoms): from 8 s (3×3×3 k-mesh, spin-polarised) to 14 s (180 k-points) on one H100 GPU, summing to 49 s.", "r²SCAN single point, 2 runs (6 atoms): 7 s (378 k-points) and 48 s (2,520 k-points) on 4 vCPUs (AMD EPYC).", "Together these used 11 vCPU-hours and 63 s of an H100.", "Its runs, timed or not, include those on the perfect crystal."]}}